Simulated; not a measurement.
{"formula": "Mg2BrCl3", "space_group": "R-3m", "property": "point defect", "of": {"defect": "interstitial H"}, "method": {"name": "r²SCAN+rVV10 supercell at one k-point, searched from several starting structures in PBEsol, corrected for its size, and set against HSE06's band edges", "program": "VASP 6.6.1, with our DFT code for the band edges and the permittivity, and pydefect 0.10.1 for the correction", "known_error": "Hydrogen's levels were 0.07 eV from measured ones on average in eight semiconductors, though in wide gaps it came out deep where a shallow state is also seen; formation energies were 0.5 eV off for Schottky and Frenkel pairs, nearly all in halides, and a like calculation of neutral oxygen vacancies was 0.8 eV off."}, "notes": ["Charges from +1 to −1 were calculated, in a supercell of 48 atoms whose images lie 10.4 Å apart. There, at one mean-value k-point, away from Γ, VASP relaxed eleven defect structures with PBEsol, and then, with r²SCAN+rVV10, the best at each charge that the defect held. A relaxation stops, often at its first step in the second functional, once it is predicted to gain under 4 meV more in the first or 8 meV in the second, and that gain is counted. One that runs out of steps may have up to 50 meV left. The size correction (after Kumagai and Oba) uses a static permittivity of 3.5 to 6.3 by axis.", "The remaining notes are on the crystal's structure and ground state.", "The gap of a halide in r²SCAN+rVV10 is typically 25 to 35% too narrow, by our tests."], "caution": "Some of these results are doubtful; see the notes after them.", "values": {"host_band_gap_eV": 6.52, "stable_charges": [1, 0, -1], "transition_levels": [{"charges": "+1/0", "above_valence_band_eV": 3.69, "below_conduction_band_eV": 2.83}, {"charges": "0/-1", "above_valence_band_eV": 3.9, "below_conduction_band_eV": 2.62}], "formation_energy_with_fermi_level_at_valence_band_top_eV": {"+1": -0.6, "0": 3.08, "-1": 6.99}, "formation_energy_with_fermi_level_in_mid_gap_eV": 2.65, "growth_for_these_energies": {"favours_the_defect": "most", "chemical_potentials_from_elements_at_0_K_eV": {"H": -0.71}, "in_equilibrium_with": ["H₂ gas at 1000 K and 1 bar"]}, "unpaired_electrons": {"+1": 0, "0": 1, "-1": 0}, "capture_of_a_carrier": {"charge_before": 0, "captures": "hole", "zero_phonon_line_eV": 3.69, "relaxation_energy_eV": 2.97, "mean_phonon_energy_meV": null, "huang_rhys_factor": null, "classical_barrier_to_nonradiative_capture_eV": null, "emission_peak_if_radiative_eV": null, "emission_width_at_300_K_eV": null}}, "structure": {"cell": {"a": 7.346, "c": 18.01}, "sites": [["Mg", "3a", 0, 0, 0], ["Mg", "9e", 0.5, 0, 0], ["Br", "6c", 0, 0, 0.2459], ["Cl", "18h", 0.1657, 0.8343, 0.5921]], "relaxed_in": "r²SCAN+rVV10", "starting_structure": "a calculated one from the Alexandria database"}, "ground_state": {"method": "r²SCAN+rVV10", "program": "our DFT code", "energy_above_hull_meV_per_atom": 5, "magnetic_order": "none"}, "notes_on_the_results": {"notes": ["Aligned by the mean electrostatic potential, HSE06's valence-band top lies 0.54 eV below r²SCAN+rVV10's, and its conduction-band bottom 0.04 eV above r²SCAN+rVV10's, whose gap is 5.94 eV with the supercell's settings. Unless it is said below, a deep level stays put while those edges move, so its depth changes by that edge's shift.", "At a charge of +1, it has 1 Cl at 1.37 Å. At a charge of 0, with one unpaired electron and 76% of the atoms' spin on one H, it has 2 Br at 2.53 to 2.64 Å and 4 Cl at 2.67 to 2.77 Å. At a charge of −1, it has 3 Mg at 1.90 Å.", "At a charge of 0 the defect can capture a hole from the valence-band top, which frees 3.69 eV. The atoms then rearrange, by 3.9 amu^½ Å in mass-weighted distance, and give 2.97 eV to phonons, so the emission peaks at 0.72 eV. Of that relaxation, 0.25 eV is the correction for the cell's size, mostly for the ions' polarisation beyond it. The motion and its forces are only those within the cell. An atom moves by 1.5 Å or more, so that distance is too long if a like site lies nearer. By the forces that set off that motion, the phonons' mean energy is 12 meV, and so the Huang–Rhys factor is 252. That makes the band 0.44 eV wide at half its height in the cold, and 0.93 eV at 300 K. The two states' parabolas cross 0.04 eV up, which is the classical barrier to capture without light. Any error in HSE06's gap passes into these energies. One pair of parabolas doesn't describe so long a move, so the phonons' energy, the Huang–Rhys factor and the barrier can't be trusted. By these energies so much of what the capture frees goes to phonons that it would hardly give light, so its peak and width are only for information. The hole is taken from its band's edge, though by this method it first traps itself in this crystal, by 0.65 eV, which would lower the zero-phonon line by as much. In our tests in GaN, this method's emission peaks were 0.15 to 0.9 eV too low.", "H₂ is taken as no richer than at 1000 K and 1 bar, and all else is at 0 K. Steam and hydrogen's other gaseous compounds are counted only as solids at 0 K, so in a crystal that hydrogen reduces easily the true formation energy is higher. With the Fermi level less than 0.60 eV above the valence-band top its energy is below zero, so it would form until it had pushed the Fermi level back.", "The charge 0 is stable by only 0.11 eV, which is within this method's error, so it may not be stable at all. Only its likeliest places were calculated, so a lower one may have been missed. Only the nearest neighbours are listed, so longer bonds may be left out. HSE06 often makes so wide a gap too narrow, by a few tenths of an eV or, in the widest, by over 2 eV, so levels may lie further from one edge or both than is given, and one just inside the true gap may be missed. The edges' error also passes into the formation energies of charged states, and of those with a shallow or localised carrier."]}, "run_times": {"this_property": ["Our DFT code, r²SCAN single point, 2 runs (12 atoms): 6 s (3×3×3 k-mesh) and 7 s (5×5×5 k-mesh) on 4 vCPUs.", "Our DFT code, r²SCAN single point with band energies, 3 runs (12 atoms): from 6 s (3×3×3 k-mesh, bands at 3 k-points) to 8 s (4×4×4 k-mesh, bands at 4 k-points) on 4 vCPUs, summing to 22 s.", "Our DFT code, HSE06 single point (12 atoms, 25 k-points): 17 s on 16 vCPUs (Intel Xeon).", "Our DFT code, r²SCAN DFPT Γ-point phonons, permittivity and Born charges with their ground state (12 atoms, 3×3×3 k-mesh, further k-points of its own for the field's response): 21 s on 16 vCPUs (Intel Xeon).", "pydefect, finite-size charge corrections, 13 runs: 2 to 3 s each on 4 vCPUs (AMD EPYC), summing to 28 s.", "Its runs, timed or not, include those on the perfect crystal, and any on an element, but not those behind its hull of competing phases."]}}